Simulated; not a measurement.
{"formula": "CaFe2O4", "space_group": "Pnma", "property": "electric field gradients and quadrupole couplings", "method": {"name": "r²SCAN+U (U = 2.5 eV on Fe)", "program": "dft", "known_error": "In our tests on 74 crystals, none a known magnet or with a U, 83 quadrupole couplings lay typically 10% from the measured ones, but small ones can be far off, and in four salts with nearly degenerate d orbitals Fe's Mössbauer splittings were mostly 1.6 to 3 times too large."}, "notes": ["The gradients are for atoms at rest. Vzz is the tensor's principal value of largest size. A coupling is the size of eQVzz/h, for the isotope's tabulated quadrupole moment Q (Stone, IAEA, INDC(NDS)-0833, 2021). A site's number counts its element's sites in the structure's order.", "The gradients are those of the magnetic state, whose order, uneven filling of the orbitals or slight distortion can give a site a gradient or an asymmetry that the structure's symmetry forbids. Where it makes a site's atoms differ, the largest is given. An NQR line leaves out the hyperfine field of that order, which would split it.", "The remaining notes are on the crystal's structure and ground state.", "In our tests on oxides, the gap in r²SCAN with a U missed measured ones by 0.5 eV on average, and was about as often too wide as too narrow.", "r²SCAN+U can choose the wrong magnetic order, or give one to a crystal that really has none."], "caution": "Some of these results are doubtful; see the notes after them.", "structure": {"cell": {"a": 9.228, "b": 3.021, "c": 10.714}, "sites": [["Ca", "4c", 0.2437, 0.25, 0.1545], ["Fe", "4c", 0.0664, 0.25, 0.3877], ["Fe", "4c", 0.082, 0.25, 0.895], ["O", "4c", 0.0822, 0.25, 0.5737], ["O", "4c", 0.2927, 0.25, 0.8367], ["O", "4c", 0.3803, 0.25, 0.5244], ["O", "4c", 0.4759, 0.25, 0.2825]], "relaxed_in": "r²SCAN+U (U = 2.5 eV on Fe)", "starting_structure": "a calculated one from the Materials Project"}, "values": {"sites": {"Ca": {"Vzz_1e21_V_per_m2": -1.29, "asymmetry": 0.22, "isotope": "43Ca", "quadrupole_coupling_size_MHz": 1.27, "highest_NQR_line_MHz": 0.271}, "Fe1": {"Vzz_1e21_V_per_m2": -3.55, "asymmetry": 0.5}, "Fe2": {"Vzz_1e21_V_per_m2": 1.25, "asymmetry": 0.86}, "O1": {"Vzz_1e21_V_per_m2": -1.26, "asymmetry": 0.29, "Vzz_axis": "at 43° to its shortest bond (to Fe)", "isotope": "17O", "quadrupole_coupling_size_MHz": 0.78, "highest_NQR_line_MHz": 0.23}, "O2": {"Vzz_1e21_V_per_m2": -2.78, "asymmetry": 0.56, "Vzz_axis": "at 64° to its shortest bond (to Fe)", "isotope": "17O", "quadrupole_coupling_size_MHz": 1.72, "highest_NQR_line_MHz": 0.489}, "O3": {"Vzz_1e21_V_per_m2": -1.81, "asymmetry": 0.03, "Vzz_axis": "at 40° to its shortest bond (to Fe)", "isotope": "17O", "quadrupole_coupling_size_MHz": 1.12, "highest_NQR_line_MHz": 0.336}, "O4": {"Vzz_1e21_V_per_m2": 3.57, "asymmetry": 0.9, "Vzz_axis": "towards a neighbouring Fe", "isotope": "17O", "quadrupole_coupling_size_MHz": 2.21, "highest_NQR_line_MHz": 0.595}}}, "ground_state": {"method": "r²SCAN+U", "program": "dft", "energy_above_hull_meV_per_atom": 0, "magnetic_order": "ferrimagnetic"}, "notes_on_the_results": {"notes": ["By Löwdin's projections, O2's p orbital along the axis of Vzz holds 1.76 electrons, and the two across it 1.71 each on average; O3's p orbital along the axis of Vzz holds 1.74 electrons, and the two across it 1.72 each on average; O4's p orbital along the axis of Vzz holds 1.68 electrons, and the two across it 1.75 each on average. These counts move charge from anions to cations, so they compare only between sites with like neighbours, and to about 0.03 electron. In our tests an imbalance of under 0.2 electron followed the gradient poorly.", "Where the asymmetry is near 1, Vzz's sign and axis say little.", "The remaining notes are on the crystal's structure and ground state.", "Its opposed Fe moments are equal, as in an antiferromagnet, and it counts as ferrimagnetic only because no symmetry relates their sites."]}, "run_times": {"this_property": ["r²SCAN+U single point with electric field gradients (28 atoms, 132 k-points, spin-polarised): 37 s on 16 vCPUs (AMD EPYC).", "r²SCAN+U single point (28 atoms, 132 k-points, spin-polarised): 43 s on 16 vCPUs (AMD EPYC).", "Together these used 21 vCPU-minutes."]}}